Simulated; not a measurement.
{"formula": "LaGaBi2", "space_group": "P6/mmm", "property": "Bader charges", "method": {"name": "r²SCAN+rVV10, with Bader's analysis of the density", "program": "our DFT code", "known_error": "In our tests on over 100 crystals, our DFT code's and VASP's mean charges of an element differed by 0.01 e in the median, and by about 0.3 e at most, in perchlorates, where our DFT code's match a calculation with all the electrons."}, "notes": ["Sites are numbered by element in the order of the structure's list, and are given only where an element's atoms differ by 0.05 e or more.", "A Bader charge is not an oxidation state: in a salt it's usually smaller, and in an alloy it also counts how the atoms share the space.", "Our own script averages the atoms' charges, and gives any maximum of the density on a bond between two like atoms of a non-metal or metalloid to those atoms.", "Electrons between the atoms, as in an electride, count as an atom's unless the density has a maximum there.", "The values leave out spin–orbit coupling."], "values": {"mean_charges_e": {"La": 1.48, "Ga": -0.09, "Bi": -0.7}, "charges_of_unlike_sites_e": {"Bi1": -0.01, "Bi2": -1.42, "Bi3": -0.49, "Bi4": -0.67}, "mean_basin_volumes_Å3": {"La": 24.0, "Ga": 20.3, "Bi": 36.3}}, "structure": {"cell": {"a": 13.621, "c": 4.364}, "sites": [["La", "6l", 0.2257, 0.4514, 0], ["Ga", "6j", 0.1813, 0, 0], ["Bi", "1b", 0, 0, 0.5], ["Bi", "2d", "1/3", "2/3", 0.5], ["Bi", "3f", 0.5, 0, 0], ["Bi", "6k", 0.3243, 0, 0.5]], "relaxed_in": "r²SCAN+rVV10", "starting_structure": "a measured one from the Crystallography Open Database"}, "ground_state": {"method": "r²SCAN+rVV10", "program": "our DFT code", "energy_above_hull_meV_per_atom": 0, "magnetic_order": "none"}, "run_times": {"this_property": ["Our DFT code, r²SCAN+rVV10 single point with Bader charges (24 atoms, 176 k-points): 21 s on 16 vCPUs (AMD EPYC)."]}}